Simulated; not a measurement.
{"series": "β-Hydride elimination from NMe2 in M(NMe2), in the gas", "what_changes": "the central atom, M", "about": "These values are gathered from the members' own records, and the series may have further members that aren't given here. A pair of members is compared in the methods that have both. The methods disagree on it if two put it in opposite orders, each by more than any stated margin, and it's otherwise too close to tell if one is within that margin. Signs are counted likewise. A percentage is null where the mean size is within the margin. Agreement between methods doesn't show that they're right.", "quantities": [{"quantity": "the reaction's enthalpy at 298 K, in kJ/mol", "methods_and_checks": ["Single points, in Gaussian bases, on PBE0-D3(BJ) structures, with shared vibrational and spin–orbit terms. CCSD(T) is in a triple-zeta basis, with MP2's correction to quadruple zeta. A member may never have been made. The check that follows covers only the members that are marked as within it. On 16 measured enthalpies of reductive elimination (of H2, CH4, SiH4 or a halogen, mostly from groups 13 and 14), ωB97M-V is off by a mean of 11 kJ/mol (3.7%), and passes the marks that were set beforehand."], "members": [{"member": "Li(NMe2)", "ωB97M-V": 140.5, "PBE0-D3(BJ)": 157.3, "r²SCAN-D4": 150.2, "ωB97M(2)": 144.0, "CCSD(T)": 145.2}, {"member": "Cu(NMe2)", "ωB97M-V": 56.4, "PBE0-D3(BJ)": 71.7, "r²SCAN-D4": 75.9, "ωB97M(2)": 69.7, "CCSD(T)": 69.4}, {"member": "Ag(NMe2)", "ωB97M-V": 28.1, "PBE0-D3(BJ)": 42.9, "r²SCAN-D4": 43.1, "ωB97M(2)": 36.2, "CCSD(T)": 35.9}, {"member": "Ga(NMe2)", "ωB97M-V": 170.7, "PBE0-D3(BJ)": 185.8, "r²SCAN-D4": 186.2, "ωB97M(2)": 178.0, "CCSD(T)": 173.8}, {"member": "In(NMe2)", "ωB97M-V": 139.3, "PBE0-D3(BJ)": 154.7, "r²SCAN-D4": 154.5, "ωB97M(2)": 148.0, "CCSD(T)": 143.3}], "agreement": {"margin": 4.0, "all methods": {"on_each_member's_sign": {"agree": 5, "disagree": 0}, "on_each_pair's_order": {"agree": 9, "disagree": 0, "too_close_to_tell": 1}}, "PBE0-D3(BJ) against ωB97M-V": {"on_each_member's_sign": {"agree": 5, "disagree": 0}, "on_each_pair's_order": {"agree": 9, "disagree": 0, "too_close_to_tell": 1}, "mean_difference": 15.5, "mean_absolute_difference_as_percent_of_the_mean_size": 14.5, "mean_absolute_difference_in_changes_between_members_as_percent_of_their_mean_size": 1.2}, "r²SCAN-D4 against ωB97M-V": {"on_each_member's_sign": {"agree": 5, "disagree": 0}, "on_each_pair's_order": {"agree": 9, "disagree": 0, "too_close_to_tell": 1}, "mean_difference": 15.0, "mean_absolute_difference_as_percent_of_the_mean_size": 14.0, "mean_absolute_difference_in_changes_between_members_as_percent_of_their_mean_size": 5.4}, "ωB97M(2) against ωB97M-V": {"on_each_member's_sign": {"agree": 5, "disagree": 0}, "on_each_pair's_order": {"agree": 9, "disagree": 0, "too_close_to_tell": 1}, "mean_difference": 8.18, "mean_absolute_difference_as_percent_of_the_mean_size": 7.6, "mean_absolute_difference_in_changes_between_members_as_percent_of_their_mean_size": 5.7}, "CCSD(T) against ωB97M-V": {"on_each_member's_sign": {"agree": 5, "disagree": 0}, "on_each_pair's_order": {"agree": 9, "disagree": 0, "too_close_to_tell": 1}, "mean_difference": 6.52, "mean_absolute_difference_as_percent_of_the_mean_size": 6.1, "mean_absolute_difference_in_changes_between_members_as_percent_of_their_mean_size": 6.4}}}, {"quantity": "the saddle point's enthalpy over the separate reactants at 298 K, in kJ/mol", "methods_and_checks": ["Single points, in Gaussian bases, on PBE0-D3(BJ) structures, with shared vibrational and spin–orbit terms. CCSD(T) is in a triple-zeta basis, with MP2's correction to quadruple zeta. A member may never have been made. The check that follows covers only the members that are marked as within it. A check on 9 measured activation energies (of β-hydride elimination from alkyls of B, Al and Ga, and of the decay of SiH4, Si2H6 and GeH4) missed its marks, as only 5 gave a saddle in PBE0. With ωB97M-V added for such saddles, 9 of the same cases give one, and ωB97M-V is off by a mean of 10 kJ/mol (6.3%), and most on Si2H6, whose saddle lies under its products. Its changes between like molecules are 83% off, and too few are clear for a verdict."], "members": [{"member": "Li(NMe2)", "note": "In enthalpy the saddle lies below the separate products, so parting those takes more than this barrier.", "ωB97M-V": 87.6, "PBE0-D3(BJ)": 93.1, "r²SCAN-D4": 85.2, "ωB97M(2)": 91.9, "CCSD(T)": 91.6}, {"member": "Cu(NMe2)", "ωB97M-V": 135.0, "PBE0-D3(BJ)": 139.3, "r²SCAN-D4": 139.1, "ωB97M(2)": 140.2, "CCSD(T)": 132.3}, {"member": "Ag(NMe2)", "ωB97M-V": 138.6, "PBE0-D3(BJ)": 147.0, "r²SCAN-D4": 145.1, "ωB97M(2)": 147.6, "CCSD(T)": 152.9}, {"member": "Ga(NMe2)", "note": "In enthalpy the saddle lies below the separate products, so parting those takes more than this barrier.", "ωB97M-V": 150.2, "PBE0-D3(BJ)": 151.6, "r²SCAN-D4": 144.6, "ωB97M(2)": 155.0, "CCSD(T)": 151.6}, {"member": "In(NMe2)", "note": "In enthalpy the saddle lies below the separate products, so parting those takes more than this barrier.", "ωB97M-V": 133.1, "PBE0-D3(BJ)": 132.9, "r²SCAN-D4": 122.9, "ωB97M(2)": 137.7, "CCSD(T)": 133.8}], "agreement": {"margin": 4.0, "all methods": {"on_each_member's_sign": {"agree": 5, "disagree": 0}, "on_each_pair's_order": {"agree": 7, "disagree": 0, "too_close_to_tell": 3}}, "PBE0-D3(BJ) against ωB97M-V": {"on_each_member's_sign": {"agree": 5, "disagree": 0}, "on_each_pair's_order": {"agree": 8, "disagree": 0, "too_close_to_tell": 2}, "mean_difference": 3.88, "mean_absolute_difference_as_percent_of_the_mean_size": 3.1, "mean_absolute_difference_in_changes_between_members_as_percent_of_their_mean_size": 16.3}, "r²SCAN-D4 against ωB97M-V": {"on_each_member's_sign": {"agree": 5, "disagree": 0}, "on_each_pair's_order": {"agree": 7, "disagree": 0, "too_close_to_tell": 3}, "mean_difference": -1.52, "mean_absolute_difference_as_percent_of_the_mean_size": 4.5, "mean_absolute_difference_in_changes_between_members_as_percent_of_their_mean_size": 33.0}, "ωB97M(2) against ωB97M-V": {"on_each_member's_sign": {"agree": 5, "disagree": 0}, "on_each_pair's_order": {"agree": 8, "disagree": 0, "too_close_to_tell": 2}, "mean_difference": 5.58, "mean_absolute_difference_as_percent_of_the_mean_size": 4.3, "mean_absolute_difference_in_changes_between_members_as_percent_of_their_mean_size": 7.7}, "CCSD(T) against ωB97M-V": {"on_each_member's_sign": {"agree": 5, "disagree": 0}, "on_each_pair's_order": {"agree": 7, "disagree": 0, "too_close_to_tell": 3}, "mean_difference": 3.54, "mean_absolute_difference_as_percent_of_the_mean_size": 3.6, "mean_absolute_difference_in_changes_between_members_as_percent_of_their_mean_size": 28.5}}}]}